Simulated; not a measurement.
{"formula": "La2Rh3Al9", "space_group": "C2/c", "property": "relaxed structure and formation energy", "method": {"name": "r²SCAN", "program": "dft", "known_error": "On alloys and other crystals with few anions or none in our tests, it missed measured formation enthalpies by 0.05 eV per atom and volumes by 1.5% on average. Its competing phases and elements may have used any of our builds. Put on one zero, their energies agreed within 0.13 meV per atom in nine of ten, but about one magnetic run in fifty ended in another state."}, "notes": ["A learned potential took the relaxation's first steps, and DFT finished it. No distortion of lower symmetry was looked for, except any that an order of spins or orbitals brings, so the crystal may be unstable against one.", "The hull is built from a list of measured and predicted phases of these elements, in the same method. Most of those were relaxed by a learned potential and then loosely by DFT, which in a few left the potential's cell as it was.", "In our tests the cohesive energies of 22 transition metals missed by 0.4 eV per atom on average, and a compound carries its elements' errors in proportion.", "The states at the Fermi level are averaged over about 0.1 eV.", "A label such as Rh1 counts that element's sites, in the structure's order.", "The formation energy is relative to double hcp La, fcc Rh and fcc Al."], "values": {"formation_energy_eV_per_atom": -0.83, "energy_above_hull_meV_per_atom": 0, "cohesive_energy_eV_per_atom": 4.87, "band_gap_eV": 0.0, "states_at_fermi_level_per_eV_per_atom": 0.39, "unenhanced_sommerfeld_coefficient_mJ_per_K2_per_mol_of_atoms": 0.91, "density_g_per_cm3": 5.61, "volume_Å3_per_atom": 17.54, "magnetic_order": "none", "dimensions_of_bonding": 3, "is_polar": false, "nearest_neighbours_Å": {"Rh–Al": 2.6, "La–Al": 3.09}, "neighbours": {"La": "11 Al at 3.09 to 3.24 Å and 6 Rh at 3.46 to 3.53 Å", "Rh1 and Rh2": "8 Al at 2.60 to 2.65 Å and 4 La at 3.46 to 3.53 Å", "Al1": "2 Rh at 2.62 Å, 6 Al (2 at 2.71, 2 at 2.81 and 2 at 3.00 Å) and 2 La at 3.16 Å", "Al2 and Al5": "3 Rh at 2.61 to 2.65 Å, 5 Al at 2.75 to 2.97 Å and 3 La at 3.09 to 3.12 Å", "Al3": "3 Rh (1 at 2.61 and 2 at 2.62 Å), 8 Al at 2.67 to 3.26 Å and 2 La at 3.23 and 3.24 Å", "Al4": "2 Rh at 2.60 and 2.64 Å, 8 Al at 2.71 to 3.26 Å and 2 La at 3.14 and 3.19 Å [distorted icosahedron]"}, "lowest_mixture_of_other_formulas": [{"formula": "LaRhAl4", "space_group": "Pmma", "share_of_atoms": 0.857, "formation_energy_eV_per_atom": -0.732, "structure_is_by_analogy": true}, {"formula": "RhAl", "space_group": "Pm-3m", "share_of_atoms": 0.143, "formation_energy_eV_per_atom": -1.167, "structure_is_from": "the Materials Project"}], "energy_above_that_mixture_meV_per_atom": -36}, "structure": {"cell": {"a": 13.334, "b": 7.621, "c": 10.653, "beta": 114.83}, "sites": [["La", "8f", 0.1687, 0.083, 0.2489], ["Rh", "4c", 0.25, 0.25, 0], ["Rh", "8f", 0.085, 0.2443, 0.5008], ["Al", "4e", 0, 0.3736, 0.25], ["Al", "8f", 0.0597, 0.0874, 0.9271], ["Al", "8f", 0.0965, 0.4163, 0.0429], ["Al", "8f", 0.1016, 0.3191, 0.7472], ["Al", "8f", 0.2236, 0.4185, 0.4316]], "relaxed_in": "r²SCAN", "before_relaxation": {"source": "a calculated one from the Alexandria database", "space_group": "C2/c", "cell": {"a": 13.392, "b": 7.655, "c": 10.692, "beta": 114.9}, "sites": [["La", "8f", 0.1689, 0.0828, 0.2492], ["Rh", "4c", 0.25, 0.25, 0], ["Rh", "8f", 0.085, 0.2444, 0.501], ["Al", "4e", 0, 0.3728, 0.25], ["Al", "8f", 0.0595, 0.0865, 0.9267], ["Al", "8f", 0.0977, 0.4161, 0.0461], ["Al", "8f", 0.1019, 0.3185, 0.7473], ["Al", "8f", 0.2236, 0.4182, 0.4305]]}}, "notes_on_the_results": {"notes": ["Another structure of this formula, one from the Materials Project in space group Cmcm, lies 2 meV per atom below the crystal, which counts as a tie, and has nearly the same volume.", "No lower state came from starting with parallel spins."]}, "run_times": {"relaxation_and_ground_state": ["The learned potential PET-MAD, first guess at the structure, which DFT may not use (28 atoms): 15 s on 4 vCPUs (AMD EPYC).", "r²SCAN single point, 5 runs (28 atoms): from 16 s (18 k-points, spin-polarised) to 40 s (196 k-points) on 16 vCPUs (Intel Xeon), summing to 2.1 min.", "r²SCAN relaxation (28 atoms, 100 k-points, 5 steps): 28 s on 16 vCPUs (Intel Xeon).", "r²SCAN single point with band energies (28 atoms, 100 k-points, bands at 154 k-points): 20 s on 16 vCPUs (AMD EPYC).", "Together these used 48 vCPU-minutes."]}}